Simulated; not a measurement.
{"formula": "CH3CoNa3O7P2", "space_group": "P2_1/m", "property": "electric field gradients and quadrupole couplings", "method": {"name": "r²SCAN+rVV10", "program": "dft", "known_error": "In our tests on 74 crystals, none a known magnet or with a U, 83 quadrupole couplings lay typically 10% from the measured ones, but small ones can be far off, and in four salts with nearly degenerate d orbitals Fe's Mössbauer splittings were mostly 1.6 to 3 times too large."}, "notes": ["The gradients are for atoms at rest. Vzz is the tensor's principal value of largest size. A coupling is the size of eQVzz/h, for the isotope's tabulated quadrupole moment Q (Stone, IAEA, INDC(NDS)-0833, 2021). A site's number counts its element's sites in the structure's order.", "The gradients are those of the magnetic state, whose order, uneven filling of the orbitals or slight distortion can give a site a gradient or an asymmetry that the structure's symmetry forbids. Where it makes a site's atoms differ, the largest is given. An NQR line leaves out the hyperfine field of that order, which would split it.", "Our tests had no ²H. Where water or a CH₃, NH₃ or NH₄ group turns, a measured coupling is an average, and can be far smaller.", "The remaining notes are on the crystal's structure and ground state.", "Without a U, the gap in r²SCAN+rVV10 of a compound with moments on an open d shell can be several times too narrow.", "r²SCAN+rVV10 can choose the wrong magnetic order, or give one to a crystal that really has none."], "caution": "Some of these results are doubtful; see the notes after them.", "structure": {"cell": {"a": 7.588, "b": 7.291, "c": 7.862, "beta": 117.97}, "sites": [["Na", "2e", 0.382, 0.25, 0.2731], ["Na", "4f", 0.2005, 0.002, 0.4731], ["Co", "2a", 0, 0, 0], ["H", "2e", 0.121, 0.25, 0.8796], ["H", "4f", 0.4738, 0.13, 0.9545], ["C", "2e", 0.5645, 0.25, 0.9637], ["P", "2e", 0.6032, 0.25, 0.7536], ["P", "2e", 0.7851, 0.25, 0.1979], ["O", "2e", 0.1035, 0.25, -0.0066], ["O", "2e", 0.3977, 0.25, 0.5763], ["O", "2e", 0.7068, 0.25, 0.3456], ["O", "4f", 0.095, 0.5748, 0.7827], ["O", "4f", 0.2826, 0.5733, 0.2381]], "relaxed_in": "r²SCAN+rVV10", "starting_structure": "a measured one from the Crystallography Open Database"}, "values": {"sites": {"Na1": {"Vzz_1e21_V_per_m2": -1.36, "asymmetry": 0.08, "Vzz_axis": "towards a neighbouring O", "isotope": "23Na", "quadrupole_coupling_size_MHz": 3.41, "highest_NQR_line_MHz": 1.71}, "Na2": {"Vzz_1e21_V_per_m2": 1.14, "asymmetry": 0.73, "Vzz_axis": "at 89° to its shortest bond (to O)", "isotope": "23Na", "quadrupole_coupling_size_MHz": 2.87, "highest_NQR_line_MHz": 1.56}, "Co": {"Vzz_1e21_V_per_m2": 11.3, "asymmetry": 0.94, "isotope": "59Co", "quadrupole_coupling_size_MHz": 115, "highest_NQR_line_MHz": 22.3}, "H1": {"Vzz_1e21_V_per_m2": 4.47, "asymmetry": 0.02, "isotope": "2H", "quadrupole_coupling_size_MHz": 0.309, "highest_NQR_line_MHz": 0.234}, "H2": {"Vzz_1e21_V_per_m2": 2.78, "asymmetry": 0.0, "isotope": "2H", "quadrupole_coupling_size_MHz": 0.192, "highest_NQR_line_MHz": 0.144}, "C": {"Vzz_1e21_V_per_m2": -0.39, "asymmetry": 0.56}, "P1": {"Vzz_1e21_V_per_m2": -0.28, "asymmetry": 0.83}, "P2": {"Vzz_1e21_V_per_m2": 0.36, "asymmetry": 0.05}, "O1": {"Vzz_1e21_V_per_m2": 11.9, "asymmetry": 0.51, "isotope": "17O", "quadrupole_coupling_size_MHz": 7.37, "highest_NQR_line_MHz": 2.11}, "O2": {"Vzz_1e21_V_per_m2": 7.97, "asymmetry": 0.19, "isotope": "17O", "quadrupole_coupling_size_MHz": 4.94, "highest_NQR_line_MHz": 1.47}, "O3": {"Vzz_1e21_V_per_m2": 7.62, "asymmetry": 0.18, "isotope": "17O", "quadrupole_coupling_size_MHz": 4.71, "highest_NQR_line_MHz": 1.41}, "O4": {"Vzz_1e21_V_per_m2": 7.39, "asymmetry": 0.41, "isotope": "17O", "quadrupole_coupling_size_MHz": 4.57, "highest_NQR_line_MHz": 1.33}, "O5": {"Vzz_1e21_V_per_m2": 8.1, "asymmetry": 0.22, "isotope": "17O", "quadrupole_coupling_size_MHz": 5.01, "highest_NQR_line_MHz": 1.49}}}, "ground_state": {"method": "r²SCAN+rVV10", "program": "dft", "energy_above_hull_meV_per_atom": 74, "magnetic_order": "antiferromagnetic"}, "notes_on_the_results": {"notes": ["Where the asymmetry is near 1, Vzz's sign and axis say little."]}, "run_times": {"this_property": ["r²SCAN+rVV10 single point with electric field gradients (34 atoms, 5×5×5 k-mesh, spin-polarised): 2.0 min on 16 vCPUs (AMD EPYC)."]}}